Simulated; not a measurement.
{"material": "amorphous SiO₂/largely crystalline HfO₂ with an oxide layer of 50% Eu and 50% Lu, at 10.9×10¹⁴ cations/cm²", "family": "thinner and thicker dipole layers between amorphous silica and largely crystalline hafnia", "design": {"dopant": "Eu", "codopant": "Lu", "share": 50, "cations": 12}, "added_cations_1e14_per_cm2": {"Eu": 5.44, "Lu": 5.44}, "method": "Learned potentials made this structure. NEP89 quenched the two films, and PET-MAD relaxed them, and then, with every mass set to 25 u, melted the middle of the stack at 5000 K, held it at 3200 K for 4.5 ps, cooled it to 1400 K in 9 ps and then to 100 K, and relaxed it. r²SCAN in VASP at 420 eV (PAW, Γ point, dipole correction) then relaxed it for up to 12 steps, towards 0.12 eV/Å. Atoms tagged 0 stayed where the potentials put them, and those tagged 2 moved as one body. A threshold shift is the vacuum step of a blank, which is the same stack with a layer of HfO₂, less this stack's. The learned potential is poor for open 4f shells, so it melted Y in place of Eu, and only the DFT relaxation tells the two apart. There Eu is trivalent, with its 4f electrons held in the core, so their levels are left out of the gap. Our DFT code has no PAW file of Eu, Gd or Yb with 4f in the core, so VASP calculated these cells. The undoped ones are our DFT code's. The blank's layer has as many cations as this one. What HSE06 adds to the blank is taken from a blank with eight. No cell was tested for whether bonds still join the silica to the hafnia.", "check_against_measurements": "At this dose the method failed its check. With La, Al and Y, mean shifts from the blank were 0.37 V off, where predicting no shift gives 0.29, though the three came out in the measured order. From the stack with no layer, which wasn't the check's zero, they were 0.20 V off. The measured values were interpolated or scaled from other doses, and the other elements and quantities are unchecked at this one. No measured shift was compared for Eu. No measured shift was compared for Lu.", "limits": "There is no silicon channel, gate metal or fixed charge, and the layer was put at the interface by hand. The potentials have no explicit long-range electrostatics. PET-MAD's energies favour large dipoles more than r²SCAN's do, so it probably exaggerates differences between layers. The slab's free faces can set its gap. The melt's height is fixed by an assumed volume for each oxide, which the added thickness mostly repeats.", "note": "This is one small glass. Its step scatters from glass to glass by 0.6 to 1.2 V, depending on the layer, so only the mean of many is a prediction. A state's shares are of its weight inside VASP's PAW spheres, and another division would give other shares.", "zero_of_the_shifts": "The blank only adds HfO₂ to HfO₂, which should shift nothing, yet its vacuum step lies 0.41 ± 0.05 V from that of the stack with no layer, for an unknown cause. So the zero of these shifts is unsure by about that much, and those from the blank were mostly more negative than the measured ones.", "threshold_shift_of_all_cells_V": {"mean": -0.545, "standard_error": 0.083, "cells": 128, "mean_from_the_stack_with_no_layer": -0.135}, "r2SCAN": {"vacuum_step_hafnia_less_silica_eV": -1.092, "slab_gap_eV": 4.151, "highest_filled_state_shares": {"O": 0.89, "Si": 0.01, "Hf": 0.0, "Lu": 0.05, "Eu": 0.05}, "lowest_empty_state_shares": {"O": 0.34, "Si": 0.17, "Hf": 0.07, "Lu": 0.16, "Eu": 0.26}, "threshold_shift_V": 0.024, "largest_force_left_eV_per_angstrom": 0.188, "dopants": {"Eu": {"effective_coordination_number": 5.92, "oxygen_bond_angstrom": 2.315, "share_of_its_oxygens_on_Si": 0.35, "share_of_its_oxygens_on_Hf": 0.68}, "Lu": {"effective_coordination_number": 4.67, "oxygen_bond_angstrom": 2.138, "share_of_its_oxygens_on_Si": 0.64, "share_of_its_oxygens_on_Hf": 0.28}}, "Si_O_Si_bridges": 39, "oxygens_on_one_Si": 18, "O_O_bonds": 0}, "structure_from_the_learned_potentials": {"cell_angstrom": [10.5, 10.5, 31.0], "elements": "O O Si O Si O Si O O O O Si O Si O O Si O O O O O O Si O O O O Si O O O Si Si Si O O Si O O Si O Si O O Si Si O O Si O Si Si O Si Si O O O O O O O O O O O Si O O Si Si Hf O O Hf O Hf Hf O O O O O O Hf O Hf O O O O O Hf Hf O Hf Hf O O Hf Hf O O Hf Hf Hf O O Hf O Hf O O O O O O Hf Hf O O O Hf O Hf O O O O O O O O O O O O Hf O O O Hf Hf Lu O Lu O O O O O Eu Eu O Eu O O O Eu O O O Eu Lu O O Eu O Lu O O Lu Lu", "tags": "111000110001001010101111110011110111101001001100010100001011100110110101222222112212222211212222122111211211212111222212121211211121111121121121111111111111111111111111111111", "positions_angstrom": [[6.617, 5.362, 10.441], [3.605, 5.304, 10.372], [10.094, 3.06, 13.68], [10.055, 2.446, 9.229], [4.059, 4.326, 6.279], [10.076, 6.903, 8.07], [3.926, 5.232, 11.971], [9.452, 4.354, 14.462], [9.13, 8.247, 6.192], [6.52, 6.773, 8.033], [8.006, 0.011, 6.124], [5.91, 7.583, 11.933], [5.602, 4.932, 6.213], [1.937, 6.441, 5.971], [1.02, 7.765, 9.997], [5.473, 0.71, 6.861], [2.211, 4.387, 14.238], [7.048, 4.171, 8.265], [1.089, 6.326, 21.883], [9.766, 10.467, 7.977], [9.069, 0.333, 10.397], [5.787, 8.063, 10.379], [4.186, 1.033, 10.757], [2.912, 1.327, 9.787], [5.116, 3.325, 9.705], [8.131, 1.115, 17.488], [3.003, 5.303, 5.433], [2.064, 6.485, 7.596], [9.62, 9.308, 13.91], [3.563, 4.104, 15.091], [2.574, 2.975, 9.868], [4.859, 3.972, 12.426], [3.913, 1.186, 6.705], [3.062, 8.185, 17.588], [6.593, 3.938, 9.723], [8.001, 9.945, 14.103], [2.558, 5.14, 12.845], [9.46, 9.825, 6.487], [7.386, 6.746, 12.206], [7.665, 1.368, 8.318], [1.809, 9.397, 6.228], [8.182, 7.458, 9.852], [6.841, 5.403, 7.21], [6.835, 9.361, 8.237], [1.649, 7.514, 17.181], [9.309, 3.287, 10.569], [6.793, 7.977, 9.092], [0.389, 10.054, 5.703], [3.007, 0.001, 5.996], [6.537, 9.209, 14.373], [3.948, 2.685, 5.986], [3.611, 4.061, 9.328], [1.074, 7.456, 8.431], [0.328, 6.162, 5.666], [9.141, 1.09, 8.993], [9.542, 6.713, 6.544], [0.828, 10.293, 17.61], [3.537, 4.511, 7.759], [3.158, 1.02, 15.498], [6.574, 5.972, 19.714], [9.864, 2.995, 12.05], [3.166, 1.264, 8.151], [1.465, 8.93, 7.791], [9.415, 7.787, 13.544], [4.702, 6.616, 12.364], [2.218, 7.992, 5.466], [9.615, 1.74, 14.458], [8.024, 6.131, 10.77], [8.254, 5.712, 6.43], [1.653, 0.486, 10.223], [6.946, 0.243, 7.367], [4.276, 0.103, 16.171], [9.906, 8.736, 25.13], [2.902, 2.239, 23.561], [8.151, 4.643, 25.557], [8.154, 0.829, 24.042], [9.9, 2.241, 23.558], [4.653, 0.829, 24.045], [8.277, 4.894, 20.234], [10.138, 8.789, 19.337], [2.902, 7.487, 23.545], [1.154, 9.881, 25.562], [1.444, 5.281, 15.342], [8.157, 9.885, 25.563], [9.904, 4.96, 23.742], [6.404, 8.738, 25.134], [6.402, 10.214, 23.752], [1.155, 6.074, 24.025], [2.434, 3.928, 20.804], [10.146, 3.637, 20.156], [4.65, 9.884, 25.567], [9.558, 6.641, 16.294], [9.909, 7.487, 23.542], [2.904, 3.492, 25.143], [6.403, 3.496, 25.138], [8.152, 2.199, 25.514], [3.055, 2.165, 21.434], [9.902, 3.493, 25.14], [9.905, 10.214, 23.746], [7.442, 3.101, 19.473], [1.134, 10.252, 19.61], [10.324, 4.801, 16.585], [4.655, 2.197, 25.518], [4.912, 3.103, 20.691], [6.388, 7.562, 21.236], [1.154, 0.828, 24.04], [9.77, 2.173, 21.529], [8.127, 8.726, 21.206], [1.154, 7.438, 25.5], [9.88, 7.736, 21.313], [1.154, 4.637, 25.558], [1.107, 5.194, 20.052], [8.214, 0.963, 21.916], [4.698, 0.991, 21.942], [6.404, 4.96, 23.737], [8.156, 7.445, 25.496], [6.399, 2.24, 23.558], [2.906, 4.957, 23.744], [2.871, 7.667, 21.458], [8.154, 6.078, 24.023], [1.238, 8.912, 21.283], [4.655, 4.641, 25.559], [8.129, 6.282, 21.854], [2.903, 8.736, 25.133], [8.885, 4.493, 17.979], [9.232, 2.481, 18.346], [1.149, 2.194, 25.515], [4.681, 6.251, 21.872], [6.607, 5.443, 15.685], [6.299, 2.634, 16.222], [6.406, 7.49, 23.544], [4.58, 8.702, 21.442], [4.396, 4.094, 18.04], [1.125, 1.324, 21.886], [4.817, 0.561, 17.626], [1.253, 4.903, 18.037], [4.657, 7.444, 25.496], [6.183, 8.541, 19.366], [6.562, 2.164, 21.388], [2.904, 10.212, 23.749], [4.226, 6.996, 17.588], [2.765, 0.988, 19.854], [4.654, 6.076, 24.023], [10.218, 8.428, 17.193], [7.626, 1.339, 15.271], [2.879, 8.981, 19.01], [5.646, 2.1, 11.748], [5.919, 8.879, 12.898], [6.732, 7.912, 15.25], [7.601, 2.94, 10.569], [9.175, 4.978, 10.572], [8.23, 8.563, 17.53], [6.557, 7.098, 17.405], [8.027, 9.887, 19.256], [1.242, 3.082, 13.945], [4.46, 5.053, 20.008], [3.622, 9.125, 16.382], [6.425, 0.859, 19.834], [9.914, 1.039, 19.735], [8.247, 6.309, 14.496], [2.727, 6.434, 19.864], [10.214, 9.538, 15.44], [5.671, 10.363, 15.176], [0.98, 0.962, 15.701], [5.639, 3.851, 14.722], [6.604, 2.227, 13.591], [8.12, 3.557, 21.784], [4.637, 10.174, 19.837], [0.06, 2.702, 16.843], [0.304, 9.637, 10.825], [0.089, 10.038, 12.89], [9.823, 6.259, 19.924], [3.061, 5.274, 16.944], [5.764, 2.429, 18.179]]}, "structure_after_r2SCAN": {"cell_angstrom": [10.5, 10.5, 31.0], "elements": "O O Si O Si O Si O O O O Si O Si O O Si O O O O O O Si O O O O Si O O O Si Si Si O O Si O O Si O Si O O Si Si O O Si O Si Si O Si Si O O O O O O O O O O O Si O O Si Si Hf O O Hf O Hf Hf O O O O O O Hf O Hf O O O O O Hf Hf O Hf Hf O O Hf Hf O O Hf Hf Hf O O Hf O Hf O O O O O O Hf Hf O O O Hf O Hf O O O O O O O O O O O O Hf O O O Hf Hf Lu O Lu O O O O O Eu Eu O Eu O O O Eu O O O Eu Lu O O Eu O Lu O O Lu Lu", "tags": "111000110001001010101111110011110111101001001100010100001011100110110101222222112212222211212222122111211211212111222212121211211121111121121121111111111111111111111111111111", "positions_angstrom": [[6.625, 5.346, 10.418], [3.69, 5.275, 10.333], [10.201, 2.857, 13.583], [10.055, 2.446, 9.229], [4.059, 4.326, 6.279], [10.076, 6.903, 8.07], [4.008, 5.145, 11.926], [9.611, 4.134, 14.414], [9.13, 8.247, 6.192], [6.52, 6.773, 8.033], [8.006, 0.011, 6.124], [5.899, 7.528, 11.902], [5.602, 4.932, 6.213], [1.937, 6.441, 5.971], [1.047, 7.755, 9.996], [5.473, 0.71, 6.861], [2.306, 4.17, 14.102], [7.048, 4.171, 8.265], [1.252, 6.019, 21.701], [9.766, 10.467, 7.977], [9.08, 0.313, 10.391], [5.769, 8.031, 10.358], [4.186, 0.988, 10.712], [2.898, 1.312, 9.781], [5.131, 3.263, 9.656], [8.34, 0.854, 17.268], [3.003, 5.303, 5.433], [2.064, 6.485, 7.596], [9.744, 9.12, 13.782], [3.671, 3.886, 14.928], [2.58, 2.962, 9.87], [4.977, 3.891, 12.34], [3.913, 1.186, 6.705], [3.212, 7.935, 17.423], [6.591, 3.915, 9.717], [8.135, 9.74, 13.987], [2.612, 4.97, 12.733], [9.46, 9.825, 6.487], [7.39, 6.734, 12.153], [7.665, 1.368, 8.318], [1.809, 9.397, 6.228], [8.193, 7.465, 9.825], [6.841, 5.403, 7.21], [6.835, 9.361, 8.237], [1.82, 7.244, 16.982], [9.318, 3.285, 10.54], [6.793, 7.977, 9.092], [0.389, 10.054, 5.703], [3.007, 0.001, 5.996], [6.664, 9.032, 14.287], [3.948, 2.685, 5.986], [3.634, 4.024, 9.312], [1.074, 7.456, 8.431], [0.328, 6.162, 5.666], [9.141, 1.09, 8.993], [9.542, 6.713, 6.544], [0.981, 10.001, 17.462], [3.537, 4.511, 7.759], [3.325, 0.806, 15.316], [6.767, 5.679, 19.56], [9.906, 2.926, 11.981], [3.166, 1.264, 8.151], [1.465, 8.93, 7.791], [9.596, 7.644, 13.241], [4.72, 6.543, 12.365], [2.218, 7.992, 5.466], [9.678, 1.54, 14.318], [8.033, 6.129, 10.728], [8.254, 5.712, 6.43], [1.629, 0.477, 10.201], [6.946, 0.243, 7.367], [4.416, -0.1, 16.039], [10.066, 8.419, 24.924], [3.062, 1.921, 23.355], [8.311, 4.325, 25.351], [8.314, 0.511, 23.836], [10.06, 1.924, 23.352], [4.813, 0.511, 23.839], [8.455, 4.604, 20.064], [10.338, 8.48, 19.194], [3.062, 7.169, 23.339], [1.314, 9.563, 25.356], [1.553, 5.054, 15.218], [8.317, 9.568, 25.356], [10.064, 4.642, 23.536], [6.564, 8.42, 24.928], [6.562, 9.896, 23.546], [1.316, 5.757, 23.819], [2.586, 3.634, 20.633], [10.308, 3.354, 19.993], [4.81, 9.567, 25.361], [9.713, 6.391, 16.156], [10.069, 7.17, 23.336], [3.064, 3.175, 24.937], [6.563, 3.178, 24.932], [8.312, 1.882, 25.308], [3.202, 1.875, 21.241], [10.062, 3.176, 24.934], [10.065, 9.896, 23.54], [7.605, 2.829, 19.28], [1.289, 9.967, 19.452], [10.464, 4.548, 16.47], [4.815, 1.88, 25.312], [5.051, 2.744, 20.402], [6.562, 7.251, 21.077], [1.314, 0.51, 23.834], [9.925, 1.873, 21.339], [8.308, 8.387, 21.072], [1.314, 7.121, 25.294], [10.063, 7.435, 21.147], [1.314, 4.319, 25.352], [1.26, 4.897, 19.886], [8.364, 0.664, 21.704], [4.852, 0.706, 21.75], [6.564, 4.643, 23.531], [8.317, 7.127, 25.29], [6.559, 1.922, 23.352], [3.066, 4.64, 23.538], [3.018, 7.374, 21.284], [8.314, 5.76, 23.817], [1.409, 8.621, 21.137], [4.815, 4.324, 25.352], [8.295, 5.954, 21.683], [3.064, 8.418, 24.926], [9.04, 4.253, 17.849], [9.375, 2.214, 18.178], [1.31, 1.876, 25.309], [4.851, 5.94, 21.702], [6.746, 5.21, 15.467], [6.508, 2.459, 16.118], [6.566, 7.172, 23.338], [4.734, 8.37, 21.298], [4.581, 3.881, 17.746], [1.276, 1.018, 21.695], [4.926, 0.387, 17.489], [1.436, 4.63, 17.877], [4.817, 7.126, 25.29], [6.361, 8.234, 19.25], [6.722, 1.883, 21.192], [3.064, 9.894, 23.543], [4.378, 6.758, 17.434], [2.882, 0.717, 19.681], [4.814, 5.758, 23.817], [10.386, 8.147, 17.06], [7.741, 1.136, 15.138], [2.994, 8.694, 18.859], [5.689, 1.989, 11.667], [5.92, 8.828, 12.854], [6.882, 7.7, 15.096], [7.619, 2.928, 10.548], [9.186, 4.971, 10.576], [8.416, 8.289, 17.375], [6.756, 6.757, 17.248], [8.211, 9.625, 19.117], [1.355, 2.854, 13.795], [4.616, 4.778, 19.79], [3.774, 8.918, 16.254], [6.603, 0.616, 19.635], [10.08, 0.775, 19.545], [8.437, 6.105, 14.299], [2.849, 6.158, 19.68], [10.326, 9.22, 15.318], [5.849, 10.182, 15.132], [1.107, 0.68, 15.496], [5.742, 3.62, 14.637], [6.643, 2.022, 13.485], [8.276, 3.242, 21.592], [4.796, 9.894, 19.687], [0.194, 2.474, 16.686], [0.315, 9.604, 10.809], [0.243, 9.985, 12.886], [9.996, 5.966, 19.762], [3.187, 5.076, 16.76], [5.895, 2.199, 18.03]]}, "run_times": ["melt and quench of 2 cells with the learned potential PET-MAD, 64 runs (174 atoms): 2,977 to 5,186 s each on 4 vCPUs (AMD EPYC, Intel Xeon).", "r²SCAN relaxation in VASP, 128 runs (174 atoms): 2,202 to 7,858 s each on 16 vCPUs (AMD EPYC, Intel Xeon).", "HSE06 single point in VASP, 4 runs (174 atoms): 1,638 to 2,605 s each on 16 vCPUs (AMD EPYC, Intel Xeon)."]}